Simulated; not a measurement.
{"formula": "KYRuH6", "space_group": "F-43m", "property": "orbital make-up of the electronic states", "method": {"name": "r²SCAN, with Löwdin's projections of the states", "program": "our DFT code", "known_error": "In our tests on 61 crystals, our DFT code and VASP agreed within 0.05 eV on a centre and 1 point on a share nine times in ten, but another choice of orbitals often changes a share by 10 to 60% of itself, and typically moves a centre by 0.1 eV, or by 0.3 for an early metal's d and 0.7 for a metal's p."}, "notes": ["Our DFT code projects the states on free atoms' orbitals, made orthogonal by Löwdin's method, and our own script averages over energy, so counts and shares are approximate.", "A shell's centre is the mean energy of the middle 80% of its filled states, over all its element's atoms, and its marks are the means around their 10% and 90% points. Its count includes its share of the bonds, so a formally empty shell has one too.", "Energies are from the valence-band top, and states are counted down to −12 eV, or −17 for K 3p and Y 4d. A shell may have gaps between its marks, so its centre is a mean and needn't be a level. Weight in a distant band can pull a mark far out, and the centre too.", "The shares of the highest filled and the lowest empty state are means over any states that are degenerate with them. Those within 0.3 eV can differ, since a flatter band nearby can outweigh that state.", "The rest of the states lies in shells that aren't named, such as most elements' outer s, or in no orbital, as between the atoms. Most metals' empty p shells aren't projected on, so their neighbours' counts and shares take in part of that weight.", "The d shell of Y is wide enough to take in part of the neighbours' states, so its weight in the filled states can be too high.", "The remaining notes are on the crystal's structure and ground state.", "The gap in r²SCAN is typically 20 to 30% too narrow, by our tests."], "values": {"filled_shells": {"K 3p": {"electrons_per_atom": 6.0, "centre_eV": -11.97, "lower_mark_eV": -12.0, "upper_mark_eV": -11.4}, "Y 4d": {"electrons_per_atom": 1.6, "centre_eV": -2.06, "lower_mark_eV": -4.4, "upper_mark_eV": -0.1}, "Ru 4d": {"electrons_per_atom": 7.5, "centre_eV": -0.98, "lower_mark_eV": -4.0, "upper_mark_eV": 0.0}, "H 1s": {"electrons_per_atom": 1.2, "centre_eV": -2.73, "lower_mark_eV": -4.7, "upper_mark_eV": -1.3}}, "shares_within_0.3_eV_of_the_valence_band_top_percent": {"Ru 4d": 89, "Y 4d": 5, "H 1s": 4, "the rest": 3}, "shares_within_0.3_eV_of_the_conduction_band_bottom_percent": {"Ru 4d": 41, "Y 4d": 38, "H 1s": 14, "the rest": 7}, "shares_of_the_highest_filled_state_percent": {"Ru 4d": 95, "H 1s": 2, "the rest": 3}, "shares_of_the_lowest_empty_state_percent": {"Ru 4d": 44, "Y 4d": 34, "H 1s": 16, "the rest": 6}}, "structure": {"cell": {"a": 7.286}, "sites": [["K", "4a", 0, 0, 0], ["Y", "4b", 0.5, 0.5, 0.5], ["Ru", "4c", 0.25, 0.25, 0.25], ["H", "24g", 0.0154, 0.25, 0.25]], "relaxed_in": "r²SCAN", "starting_structure": "a calculated one, made by putting other elements into a structure from the Materials Project or the Crystallography Open Database and relaxing it with the learned potential PET-OMat"}, "ground_state": {"method": "r²SCAN", "program": "our DFT code", "energy_above_hull_meV_per_atom": 0, "magnetic_order": "none"}, "notes_on_the_results": {"notes": ["The highest energy at which K 3p holds most of the states is −11.87 eV, and the next band begins 5.55 eV above that."]}, "run_times": {"this_property": ["Our DFT code, r²SCAN single point with density of states (9 atoms, 6×6×6 k-mesh, 13×13×13 k-mesh for the density of states): 23 s on 4 vCPUs (Intel Xeon)."]}}